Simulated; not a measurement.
{"formula": "RbC6HO4Cl2·2H2O", "space_group": "P2_1/c", "property": "band gap", "method": {"name": "HSE06, without phonons or spin–orbit coupling, but for the values that name the coupling", "program": "dft", "known_error": "In our tests on 150 semiconductors to which it gave 1 to 4 eV, HSE06 missed the measured gap by 0.3 eV on average, and was up to about 1 eV too narrow in ionic ones."}, "notes": ["HSE06's band edges were sought on its k-mesh, at points where the ground state's bands lie at or near their edges, and where its own levels pointed to a narrower gap. So a place that symmetry doesn't fix is usually taken from those bands, and is only rough.", "Coordinates of k are in the reciprocal axes of the conventional cell."], "caution": "The crystal's structure or ground state is in some doubt; see the notes after the results.", "values": {"band_gap_eV": 2.01, "gap_type": "direct", "valence_top_at": "near k = (0.24, 0, 0.09)", "conduction_bottom_at": "near k = (0.24, 0, 0.09)", "least_direct_gap_eV": 2.01, "band_gap_with_spin_orbit_eV": 2.01}, "structure": {"cell": {"a": 9.117, "b": 6.693, "c": 17.188, "beta": 116.3}, "sites": [["Rb", "4e", 0.174, 0.04, 0.1434], ["H", "4e", 0.0608, 0.1271, 0.4418], ["H", "4e", 0.091, 0.6439, 0.0407], ["H", "4e", 0.2275, 0.5119, 0.1757], ["H", "4e", 0.3704, 0.0553, 0.7693], ["H", "4e", 0.5474, 0.5905, 0.8243], ["C", "4e", 0.2906, 0.6851, 0.4738], ["C", "4e", 0.2933, 0.7434, 0.8962], ["C", "4e", 0.4053, 0.2416, 0.9492], ["C", "4e", 0.4045, 0.1848, 0.5257], ["C", "4e", 0.4344, 0.6824, 0.8935], ["C", "4e", 0.4547, 0.6701, 0.5561], ["O", "4e", 0.0586, 0.6281, 0.0868], ["O", "4e", 0.1649, 0.6336, 0.4787], ["O", "4e", 0.2817, 0.1218, 0.5321], ["O", "4e", 0.3233, 0.0729, 0.7065], ["O", "4e", 0.4336, 0.6182, 0.8219], ["O", "4e", 0.4528, 0.595, 0.6219], ["Cl", "4e", 0.1115, 0.7374, 0.8026], ["Cl", "4e", 0.2217, 0.2381, 0.8568]], "relaxed_in": "r²SCAN+rVV10", "starting_structure": "a measured one from the Crystallography Open Database"}, "ground_state": {"method": "r²SCAN+rVV10", "program": "dft", "energy_above_hull_meV_per_atom": 229, "band_gap_eV": 1.29, "magnetic_order": "none"}, "notes_on_the_results": {"notes": ["The conduction bands are as low at Γ, to within 0.01 eV.", "Spin–orbit coupling doesn't change the gap in r²SCAN on this structure, and so is taken not to change HSE06's.", "The remaining notes are on the crystal's structure and ground state.", "Its volume ends 6% smaller than in the measured structure from which it began."]}, "run_times": {"this_property": ["HSE06 single point with band energies (80 atoms, 8 k-points, bands at 5 k-points): 43 s on 32 vCPUs (AMD EPYC).", "r²SCAN single point, 2 runs (80 atoms): 11 s (12 k-points) and 19 s (50 k-points) on 16 vCPUs (AMD EPYC).", "r²SCAN single point with band energies, 3 runs (80 atoms, 12 k-points): from 26 s (bands at 36 k-points) to 33 s (bands at 55 k-points) on 16 vCPUs (AMD EPYC), summing to 87 s.", "r²SCAN+SOC single point with band energies (80 atoms, 12 k-points, with a search for the band edges over many further k-points): 2.2 min on 16 vCPUs (AMD EPYC).", "Together these used 89 vCPU-minutes.", "Of these, the runs added for a study of the band edges with spin–orbit coupling (methods run: r²SCAN, r²SCAN+SOC) used 66 vCPU-minutes.", "A calculation may also rest on runs that weren't added for it."]}}